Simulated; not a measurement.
{"formula": "ScAl3N4", "space_group": "Cm", "property": "point defect", "of": {"defect": "interstitial N"}, "method": {"name": "r²SCAN supercell at one k-point, searched from several starting structures in PBEsol, relaxed in VASP, given its energies by single points in our DFT code, corrected for its size, and set against HSE06's band edges", "program": "VASP 6.6.1 for the supercells' structures, with our DFT code for their energies, our DFT code for the band edges and the permittivity, and pydefect 0.10.1 for the correction", "known_error": "This sort of defect wasn't checked systematically, but donors' levels deeper than 0.1 eV were 0.4 eV from measured ones on average, and anion vacancies' 0.6 eV; formation energies were 0.5 eV off for Schottky and Frenkel pairs, nearly all in halides, and a like calculation of neutral oxygen vacancies was 0.8 eV off. All those tests but the oxygen vacancies' had VASP's energies for the supercells, and not our DFT code's. The cells weren't relaxed again in our DFT code, which would usually change the energies only slightly. A capture's relaxation and emission peak are more sensitive to that."}, "notes": ["Charges from +3 to −3 were calculated, in a supercell of 72 atoms whose images lie 9.6 Å apart. There, at one mean-value k-point, away from Γ, VASP relaxed 24 defect structures with PBEsol, and then, with r²SCAN, the best at each charge that the defect held. A relaxation stops, often at its first step in the second functional, once it is predicted to gain under 4 meV more in the first or 8 meV in the second, and that gain is counted. One that runs out of steps may have up to 50 meV left. The size correction (after Kumagai and Oba) uses a static permittivity of 9.0 to 10.9 by axis.", "The remaining notes are on the crystal's structure and ground state.", "The gap in r²SCAN is typically 20 to 30% too narrow, by our tests."], "caution": "Some of these results are doubtful; see the notes after them.", "values": {"host_band_gap_eV": 5.03, "stable_charges": null, "transition_levels": [{"charges": "+3/+2", "above_valence_band_eV": 0.41, "below_conduction_band_eV": 4.62}, {"charges": "+2/+1", "above_valence_band_eV": null, "below_conduction_band_eV": null}, {"charges": "+1/0", "above_valence_band_eV": null, "below_conduction_band_eV": null}, {"charges": "0/-1", "above_valence_band_eV": 2.67, "below_conduction_band_eV": 2.36}, {"charges": "-1/-3", "above_valence_band_eV": 4.37, "below_conduction_band_eV": 0.65}], "formation_energy_with_fermi_level_at_valence_band_top_eV": {"+3": 0.59, "+2": 1.0, "+1": null, "0": 4.22, "-1": 6.9, "-2": 11.35, "-3": 15.64}, "formation_energy_with_fermi_level_in_mid_gap_eV": 4.22, "growth_for_these_energies": {"favours_the_defect": "most", "chemical_potentials_from_elements_at_0_K_eV": {"N": -1.03}, "in_equilibrium_with": ["the phases into which the crystal would decompose, in its place", "N₂ gas at 1000 K and 1 bar"]}, "opposite_growth": {"chemical_potentials_from_elements_at_0_K_eV": {"N": -3.06}, "in_equilibrium_with": ["the phases into which the crystal would decompose, in its place", "solid ScAl₃ from the Materials Project"], "adds_to_formation_energy_eV": 2.03}, "unpaired_electrons": {"+3": 0, "+2": 1, "+1": 2, "0": 1, "-1": 0, "-3": 0}, "capture_of_a_carrier": {"charge_before": -1, "captures": "hole", "zero_phonon_line_eV": 2.67, "relaxation_energy_eV": 0.97, "mean_phonon_energy_meV": 71, "huang_rhys_factor": 13.7, "classical_barrier_to_nonradiative_capture_eV": 0.75, "emission_peak_if_radiative_eV": 1.7, "emission_width_at_300_K_eV": 0.66}}, "structure": {"cell": {"a": 11.564, "b": 3.205, "c": 5.596, "beta": 118.94}, "sites": [["Sc", "2a", 0, 0, 0], ["Al", "2a", 0.2402, 0, 0.8994], ["Al", "2a", 0.4946, 0, 0.4882], ["Al", "2a", 0.7479, 0, 0.4151], ["N", "2a", 0.052, 0, 0.6956], ["N", "2a", 0.3007, 0, 0.2941], ["N", "2a", 0.5628, 0, 0.2479], ["N", "2a", 0.7946, 0, 0.7943]], "relaxed_in": "r²SCAN", "starting_structure": "an ordered model of a disordered alloy, made by putting other elements into a structure from the Materials Project or the Crystallography Open Database and relaxing it with the learned potential PET-OMat"}, "ground_state": {"method": "r²SCAN", "program": "our DFT code", "energy_above_hull_meV_per_atom": 157, "magnetic_order": "none"}, "notes_on_the_results": {"notes": ["Aligned by the mean electrostatic potential, HSE06's valence-band top lies 0.70 eV below r²SCAN's, and its conduction-band bottom 0.05 eV above r²SCAN's, whose gap is 4.28 eV with the supercell's settings. Unless it is said below, a deep level stays put while those edges move, so its depth changes by that edge's shift.", "The formation energies and levels are from single points in our DFT code with r²SCAN, at the same k-point, on the structures that VASP relaxed: the perfect cell's and the defect's at charges of +3, +2, +1, 0, −1, −2 and −3. The elements' energies are our DFT code's too, as the chemical potentials are. The structures, the spins, the orbitals that decide which states count and the relaxation that follows a capture are VASP's. So are r²SCAN's own gap and band edges above, and the energy by which the perfect crystal traps a carrier, which therefore compares only roughly with the energies here.", "The level (−1/−3) takes more than one electron at once, but there the charge −2 lies 0.09 eV higher, so near that a negative U isn't shown.", "At a charge of −3, it has 4 Al at 1.97 to 2.16 Å, 2 Sc at 2.12 Å and 3 N at 2.34 to 2.38 Å. At a charge of −1, it has 1 N at 1.55 Å and 2 Al at 1.80 to 1.87 Å. At a charge of 0, with one unpaired electron and 61% of the atoms' spin on one N, it has 1 N at 1.41 Å. At a charge of +1, with two unpaired electrons and 78% of the atoms' spin on two N, it has 1 N at 1.27 Å. At a charge of +2, with one unpaired electron and 61% of the atoms' spin on one N, it has 1 N at 1.19 Å, and one Al atom has moved 0.8 Å away from it.", "These energies put the crystal 157 meV per atom above its competing phases of other formulas, so it is taken as level with them, which narrows the chemical potentials' range or fixes them. From its element at 0 K, whatever else that would form, it costs 1.03 eV less.", "At a charge of −1 the defect can capture a hole from the valence-band top, which frees 2.67 eV. The atoms then move, by 2.8 amu^½ Å in mass-weighted distance, and give 0.97 eV to phonons, so the emission peaks at 1.70 eV. Of that relaxation, 0.22 eV is the correction for the cell's size, mostly for the ions' polarisation beyond it. The motion and its forces are only those within the cell. By the forces that set off that motion, the phonons' mean energy is 71 meV, and so the Huang–Rhys factor is 14. That makes the band 0.62 eV wide at half its height in the cold, and 0.66 eV at 300 K. The two states' parabolas cross 0.75 eV up, which is the classical barrier to capture without light. Any error in HSE06's gap passes into these energies. Stiff modes rule the phonons' mean energy, so the Huang–Rhys factor is a lower bound. The hole is taken from its band's edge, though by this method it first traps itself in this crystal, by perhaps 0.29 eV, which would lower the zero-phonon line by as much. In our tests in GaN, this method's emission peaks were 0.15 to 0.9 eV too low.", "Not every starting structure settled in the search for a distortion that traps a hole at a charge of −3, so a lower state at a charge of −2 may have been missed.", "These further numbers aren't settled. At a charge of −2 the search for a trapped hole found one that is bound by 4.16 eV, but without the hole that structure relaxes in PBEsol to 0.19 eV below the counted one at −3. The distortion that traps the hole costs 0.51 eV, so that its light would peak at 0.36 eV.", "A separate search, for the crystal's doping limits, found this defect lower, with a formation energy at the valence-band top of 2.06 eV at a charge of +1 (for a charged state, that is VASP's energy plus the two codes' difference in this study). So which charges are stable isn't settled, nor is any level or energy that this undercuts.", "These numbers aren't settled, and are only for information. The charges that came out stable are +3, +2, +1, 0, −1 and −3. With the Fermi level at the valence-band top, the formation energy came out at 2.60 eV at a charge of +1. Counted from the valence-band top, the runs put the level (+2/+1) at 1.60 eV and the level (+1/0) at 1.62 eV.", "N₂ is taken as no richer than at 1000 K and 1 bar, and all else is at 0 K. No growth is in equilibrium with so unstable a crystal. Its own atoms' chemical potentials are on average 0.16 eV higher than those that are used, and one element's may be several times that, which would shift the formation energies, but not the levels.", "The size correction reaches 2.1 eV, so the energy at a charge of +3 and −3 is less sure. The level (+3/+2) lies inside r²SCAN's own valence band, and would leave the gap if it moved with that edge to HSE06's. By this method, the last hole at a charge of +3 is bound hardly more deeply, if at all, than one that traps itself in the perfect crystal, which gains perhaps 0.29 eV with its self-interaction avoided. So it may belong or pass to the host, and that charge may not be stable. Its structure at a charge of +3 isn't described here, and may differ by bonds that are broken or made. Each charge's spin was chosen in PBEsol, at a k-point that splits degenerate levels, so a higher one may be the true one. Only its likeliest places were calculated, so a lower one may have been missed. Only the nearest neighbours are listed, so longer bonds may be left out. HSE06 often makes so wide a gap too narrow, by a few tenths of an eV or, in the widest, by over 2 eV, so levels may lie further from one edge or both than is given, and one just inside the true gap may be missed. The edges' error also passes into the formation energies of charged states, and of those with a shallow or localised carrier."]}, "run_times": {"this_property": ["Our DFT code, r²SCAN single point, 9 runs: from 5 s (8 atoms, 96 k-points) to 68 s (73 atoms, 1 k-point, spin-polarised, charged cell) on 4 vCPUs, summing to 5.1 min.", "Our DFT code, HSE06 single point with band energies (8 atoms, 72 k-points, bands at 6 k-points): 33 s on 16 vCPUs (AMD EPYC).", "Our DFT code, r²SCAN single point with band energies (8 atoms, 225 k-points, bands at 4 k-points): 9 s on 4 vCPUs (AMD EPYC).", "Our DFT code, r²SCAN DFPT Γ-point phonons, permittivity and Born charges with their ground state (8 atoms, 96 k-points, further k-points of its own for the field's response): 12 s on 16 vCPUs (AMD EPYC).", "pydefect, finite-size charge corrections, 35 runs: 2 to 3 s each on 4 vCPUs (Intel Xeon), summing to 77 s.", "Its runs, timed or not, include those on the perfect crystal, and any on an element, but not those behind its hull of competing phases."]}}